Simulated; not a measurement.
{"formula": "TlAg3MnSe4", "space_group": "P-43m", "property": "band gap", "method": {"name": "HSE06, without phonons or spin–orbit coupling", "program": "dft", "known_error": "In our tests HSE06 and r²SCAN disagreed on which magnets are half-metals, as on Co₂MnSi and Co₂FeSi, and we have no test of one spin's gap against measurement."}, "notes": ["HSE06 exaggerates a metal's splitting of the spins, and can make a half-metal of one that really has no such gap, or no moments.", "The calculation keeps the crystal's symmetry, so it could miss a gap that needs orbitals or charges to order, or atoms to pair.", "The remaining notes are on the crystal's structure and ground state.", "r²SCAN+rVV10 can give a metal moments that are too large, or that the real one lacks, and can choose the wrong order."], "caution": "The crystal's structure or ground state is in some doubt; see the notes after the results.", "values": {"band_gap_eV": 0.0, "gap_of_one_spin_eV": 2.97}, "structure": {"cell": {"a": 6.243}, "sites": [["Tl", "1a", 0, 0, 0], ["Ag", "3c", 0, 0.5, 0.5], ["Mn", "1b", 0.5, 0.5, 0.5], ["Se", "4e", 0.2737, 0.2737, 0.2737]], "relaxed_in": "r²SCAN+rVV10", "starting_structure": "a calculated one from the Open Quantum Materials Database"}, "ground_state": {"method": "r²SCAN+rVV10", "program": "dft", "energy_above_hull_meV_per_atom": 126, "band_gap_eV": 0.0, "band_gap_with_spin_orbit_eV": 0.0, "magnetic_order": "ferromagnetic"}, "notes_on_the_results": {"notes": ["It is a half-metal in HSE06: the minority spin has a gap of 2.97 eV, with the Fermi level about 0.3 eV above the gap's lower edge.", "In r²SCAN+rVV10 it is a half-metal too.", "The remaining notes are on the crystal's structure and ground state.", "The Mn ions lie on a symmetry axis and, by a rough count from the net moment, may have their d level partly filled. Uniform strains that split it led to no clearly lower state, but no run started from a Jahn–Teller distortion that alternates from ion to ion. So r²SCAN+rVV10 could have missed a gap that needs such a distortion, or an order of the orbitals or charges."]}, "run_times": {"this_property": ["HSE06 single point with band energies, 2 runs (9 atoms, 54 k-points, bands at 3 k-points, spin-polarised): 83 to 84 s each on 16 vCPUs (Intel Xeon).", "PBEsol+U single point, 2 runs (9 atoms, 3×3×3 k-mesh, spin-polarised): 10 to 11 s each on 4 vCPUs (Intel Xeon).", "PBEsol+U search for the lowest filling of the orbitals (9 atoms, 3×3×3 k-mesh, spin-polarised, light settings): 10 s on 4 vCPUs (Intel Xeon).", "Together these used 47 vCPU-minutes."]}}